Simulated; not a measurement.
{"formula": "Sr3CoTa2O9", "space_group": "P-3m1", "property": "band gap", "method": {"name": "HSE06, without phonons or spin–orbit coupling, but for the values that name the coupling", "program": "dft", "known_error": "In our tests on 44 magnetic insulators of 3d metals, HSE06 missed the measured gap, mostly an edge of absorption, by 0.7 eV on average, and was usually too wide."}, "notes": ["Whether the gap is direct is judged in the zone of the magnetic cell, which is twice as large as the crystal's primitive cell and folds its bands.", "Excitations within a partly filled d shell can absorb light far below this gap.", "That is with the moments along c, and is only an estimate, since a magnet's band edges may be other states in the two methods.", "The remaining notes are on the crystal's structure and ground state.", "r²SCAN+U can choose the wrong magnetic order, or give one to a crystal that really has none."], "structure": {"cell": {"a": 5.663, "c": 6.984}, "sites": [["Sr", "1a", 0, 0, 0], ["Sr", "2d", "1/3", "2/3", 0.3406], ["Co", "1b", 0, 0, 0.5], ["Ta", "2d", "1/3", "2/3", 0.8229], ["O", "3e", 0.5, 0, 0], ["O", "6i", 0.17, 0.83, 0.6735]], "relaxed_in": "r²SCAN+U (U = 2.3 eV on Co)", "starting_structure": "a calculated one, made by putting other elements into a structure from the Materials Project or the Crystallography Open Database and relaxing it with the learned potential PET-OMat"}, "values": {"band_gap_eV": 3.41, "gap_type": "indirect", "least_direct_gap_eV": 3.61, "band_gap_with_spin_orbit_eV": 3.39, "sizes_of_the_largest_moments_within_atomic_spheres_μB": {"Co": 2.63}}, "ground_state": {"method": "r²SCAN+U", "program": "dft", "energy_above_hull_meV_per_atom": 0, "band_gap_eV": 2.59, "band_gap_with_spin_orbit_eV": 2.57, "magnetic_order": "antiferromagnetic"}, "notes_on_the_results": {"notes": ["The gap with spin–orbit coupling is HSE06's, less the 0.02 eV that the coupling takes from the gap in r²SCAN+U on this structure."]}, "run_times": {"this_property": ["HSE06 single point with band energies (30 atoms, 18 k-points, bands at 8 k-points, spin-polarised): 74 s on 16 vCPUs (AMD EPYC)."]}}